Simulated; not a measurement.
{"formula": "TmZn", "space_group": "Pm-3m", "property": "the elastic constants, and the bulk, shear and Young's moduli", "method": {"name": "small strains, starting from the crystal as relaxed in PBE+D3", "program": "our DFT code", "run_in": "PBE+D3", "as_run": ["Our DFT code strained the relaxed crystal, in PBE+D3."], "in_general": "The cell is strained slightly along each independent direction, its atoms are relaxed, and the elastic constants are read from the stresses, in the ground state's own method and magnetic order. The moduli are Hill's means for a dense polycrystal at 0 K. They say how a perfect crystal gives at first, and nothing of when it yields or breaks. Our DFT code, VASP or ABINIT gives the forces and stresses, and our own scripts fit the constants to them. Outside our DFT code they also relax the atoms, and they correct VASP's stress for its cutoff.", "caveats": ["Our PAW files hold the 4f electrons of Tm in the core, as those of a trivalent ion, so its 4f moments and levels are left out unless a method treats that shell by name."]}, "notes": ["Our DFT code strained the relaxed crystal, in PBE+D3."], "structure": {"cell": {"a": 3.47}, "sites": [["Tm", "1a", 0, 0, 0], ["Zn", "1b", 0.5, 0.5, 0.5]], "relaxed_in": "PBE+D3", "starting_structure": "a measured one from the Crystallography Open Database"}, "values": {"bulk_modulus_in_GPa": 71, "shear_modulus_in_GPa": 38, "Young's_modulus_in_GPa": 96}, "notes_on_the_results": {"notes": ["Elastic constants in GPa (atoms relaxed under strains of about 2%): C₁₁ = 102, C₁₂ = 55.8, C₄₄ = 52.7.", "A polycrystal, by Hill's mean: bulk modulus 71.1 GPa, shear modulus 37.8 GPa, Young's modulus 96.3 GPa, Poisson's ratio 0.27."]}, "run_times": {"this_calculation": ["Our DFT code, PBE+D3 relaxation in a fixed cell for the elastic constants, 2 runs (2 atoms, 24×24×24 k-mesh, 1 step): 5 to 7 s each on 16 vCPUs (AMD EPYC)."]}}